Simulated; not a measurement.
{"material": "amorphous SiO₂/largely crystalline HfO₂ with an oxide layer of 75% In and 25% Ho", "family": "dipole layers between amorphous silica and largely crystalline hafnia", "design": {"dopant": "Ho", "codopant": "In", "share": 75}, "added_cations_1e14_per_cm2": {"Ho": 1.81, "In": 5.44}, "method": "Learned potentials made this structure. NEP89 quenched the two films, and PET-MAD relaxed them, and then, with every mass set to 25 u, melted the middle of the stack at 5000 K, held it at 3200 K for 4.5 ps, cooled it to 1400 K in 9 ps and then to 100 K, and relaxed it. r²SCAN in our DFT code at 500 eV (PAW, Γ point, dipole correction) then relaxed it for up to 12 steps, towards 0.12 eV/Å. Atoms tagged 0 stayed where the potentials put them, and those tagged 2 moved as one body. The undoped stacks' and crystalline oxides' values were calculated beforehand in our DFT code, with the same PAW files. A threshold shift is the vacuum step of a blank, which is the same stack with a layer of HfO₂, less this stack's. The learned potential is poor for open 4f shells, so it melted Y in place of Ho, and only the DFT relaxation tells the two apart. There Ho is trivalent, with its 4f electrons held in the core, so their levels are left out of the gap.", "check_against_measurements": "This method missed its check: for six elements, differences between mean shifts were 0.32 V off, where 0.25 was allowed and predicting no change gives 0.44. That supports a large change's direction, and not its size. The other quantities are unchecked. No measured shift was compared for Ho. No measured shift was compared for In.", "limits": "There is no silicon channel, gate metal or fixed charge, and the layer was put at the interface by hand. The potentials have no explicit long-range electrostatics. PET-MAD's energies favour large dipoles more than r²SCAN's do, so it probably exaggerates differences between layers. The slab's free faces can set its gap. The melt's height is fixed by an assumed volume for each oxide, which the added thickness mostly repeats.", "note": "This is one small glass. Its step scatters from glass to glass by 0.6 to 1.2 V, depending on the layer, so only the mean of many is a prediction. A state's shares are as our DFT code divides it among the atoms, and another division would give other shares.", "caution": "Some of these results are doubtful; see the notes after them.", "zero_of_the_shifts": "The blank only adds HfO₂ to HfO₂, which should shift nothing, yet its vacuum step lies 0.26 ± 0.05 V from that of the stack with no layer, for an unknown cause. So the zero of these shifts is unsure by about that much, and those from the blank were mostly more negative than the measured ones. This layer's mean shift is negative from the blank and positive from the stack with no layer, so the calculation doesn't show which way it moves a threshold.", "threshold_shift_of_all_cells_V": {"mean": -0.193, "standard_error": 0.067, "cells": 126, "mean_from_the_stack_with_no_layer": 0.059}, "r2SCAN": {"vacuum_step_hafnia_less_silica_eV": -1.105, "slab_gap_eV": 2.999, "highest_filled_state_shares": {"Si": 0.0, "O": 0.95, "Hf": 0.04, "In": 0.0, "Ho": 0.0}, "lowest_empty_state_shares": {"Si": 0.03, "O": 0.54, "Hf": 0.03, "In": 0.38, "Ho": 0.02}, "threshold_shift_V": -0.495, "largest_force_left_eV_per_angstrom": 0.086, "dopants": {"Ho": {"effective_coordination_number": 5.66, "oxygen_bond_angstrom": 2.289, "share_of_its_oxygens_on_Si": 0.5, "share_of_its_oxygens_on_Hf": 0.4}, "In": {"effective_coordination_number": 4.39, "oxygen_bond_angstrom": 2.106, "share_of_its_oxygens_on_Si": 0.53, "share_of_its_oxygens_on_Hf": 0.37}}, "Si_O_Si_bridges": 42, "oxygens_on_one_Si": 12, "O_O_bonds": 0}, "structure_from_the_learned_potentials": {"cell_angstrom": [10.5, 10.5, 29.0], "elements": "Si Si Si Si O Si O O O O O O O O Si O Si O O O O Si Si O Si O Si Si O Si O Si O O Si O O Si Si O Si O O O Si O Si O O O O O O O O Si O O O Si O O O O O O Si O O O Si O O O O Hf Hf Hf O O Hf O Hf O Hf O O Hf O O Hf Hf O O Hf Hf O O Hf Hf O O O O Hf O O Hf O Hf O O Hf O O O O O O O Hf O O O O Hf Hf O O O O O Hf Hf O O O O O O O O Hf Hf O In O Ho In In O O O O O O O In In O O Ho O In", "tags": "10110101010010101001100110010000001010010001110011011111001011010101111012222222211112211112212111111122111221212121221211121121221112221212222211111111111111111111", "positions_angstrom": [[4.115, 10.451, 13.688], [0.029, 0.477, 6.363], [4.282, 1.209, 11.046], [1.4, 0.944, 9.97], [0.359, 4.674, 5.724], [9.309, 2.41, 11.107], [9.82, 3.483, 7.746], [8.372, 1.348, 11.875], [0.684, 6.24, 7.933], [7.472, 9.331, 12.442], [0.181, 1.954, 5.711], [3.672, 9.9, 8.015], [10.211, 7.483, 10.272], [10.15, 7.222, 5.734], [4.541, 3.899, 9.662], [7.643, 7.976, 5.812], [10.303, 6.174, 9.347], [6.54, 6.491, 7.611], [8.519, 3.264, 5.443], [4.956, 10.496, 10.196], [1.699, 8.335, 12.773], [5.299, 6.483, 8.622], [2.772, 0.63, 7.413], [4.354, 4.415, 13.053], [8.584, 10.232, 11.726], [7.267, 3.893, 7.665], [9.726, 9.904, 8.884], [3.266, 4.986, 12.048], [4.418, 3.445, 8.114], [9.18, 8.419, 6.239], [9.658, 9.838, 5.563], [4.358, 3.107, 6.544], [4.987, 6.878, 5.532], [2.139, 1.494, 8.642], [0.274, 4.726, 12.009], [1.559, 10.446, 6.571], [4.242, 8.951, 12.953], [0.732, 6.16, 6.303], [6.57, 6.749, 6.022], [5.211, 7.99, 9.236], [3.713, 6.039, 6.194], [9.44, 8.628, 7.858], [3.912, 6.239, 7.798], [4.975, 2.557, 10.474], [4.226, 9.261, 9.434], [3.463, 6.595, 11.963], [8.556, 4.02, 8.62], [9.779, 0.637, 7.807], [4.602, 1.084, 12.627], [9.912, 5.724, 12.94], [2.232, 6.563, 5.802], [0.178, 1.871, 10.457], [5.493, 5.244, 9.67], [10.047, 9.893, 12.39], [8.43, 3.188, 10.002], [10.251, 1.462, 16.17], [7.074, 5.351, 5.372], [8.817, 5.601, 8.943], [9.86, 3.379, 12.319], [9.993, 3.36, 6.134], [0.395, 5.025, 10.425], [2.635, 1.034, 11.035], [3.708, 4.437, 5.846], [0.72, 10.01, 9.592], [3.584, 1.677, 6.455], [1.772, 4.574, 12.656], [7.146, 3.866, 6.04], [3.249, 4.39, 10.526], [3.098, 8.731, 10.496], [8.641, 10.001, 10.086], [3.109, 8.159, 12.017], [5.812, 2.971, 5.81], [7.928, 2.805, 19.283], [0.732, 6.651, 23.575], [7.736, 6.651, 23.568], [4.235, 0.032, 22.098], [5.984, 2.697, 23.198], [7.735, 0.034, 22.099], [5.985, 4.167, 21.805], [9.487, 6.696, 21.612], [9.484, 2.696, 23.205], [7.63, 0.314, 19.951], [4.16, 9.473, 18.413], [0.548, 4.604, 16.133], [0.778, 9.523, 18.204], [5.986, 6.695, 21.612], [9.485, 4.167, 21.814], [4.222, 4.296, 18.112], [0.792, 0.272, 19.91], [4.24, 5.546, 19.915], [7.659, 9.405, 18.102], [7.735, 5.282, 22.095], [7.731, 3.844, 23.625], [0.816, 5.578, 19.963], [0.735, 5.284, 22.101], [7.577, 4.501, 18.093], [2.522, 3.002, 17.718], [7.761, 8.017, 19.588], [0.821, 4.269, 18.207], [2.508, 1.712, 19.452], [0.783, 2.843, 19.752], [4.311, 2.82, 19.538], [2.481, 1.448, 21.616], [2.484, 9.42, 21.814], [9.569, 1.578, 19.49], [0.677, 8.08, 19.662], [5.8, 8.351, 18.0], [0.733, 0.034, 22.101], [5.986, 1.444, 21.615], [5.906, 6.945, 19.518], [2.481, 6.698, 21.617], [4.133, 4.205, 15.914], [4.235, 5.283, 22.096], [7.644, 9.086, 16.054], [4.236, 6.649, 23.571], [5.351, 10.449, 14.783], [9.484, 9.419, 21.809], [4.236, 3.842, 23.624], [9.539, 7.964, 17.687], [5.986, 9.416, 21.808], [6.098, 1.685, 19.413], [9.392, 0.014, 18.218], [7.573, 5.536, 19.909], [0.734, 1.402, 23.576], [4.15, 8.102, 19.882], [9.513, 6.852, 19.49], [2.484, 2.696, 23.201], [9.98, 8.097, 14.423], [7.733, 9.093, 23.626], [0.732, 9.094, 23.626], [9.502, 5.163, 18.352], [2.51, 5.498, 18.032], [2.453, 6.909, 19.499], [2.483, 7.946, 23.202], [4.235, 9.091, 23.625], [0.735, 3.844, 23.628], [2.516, 8.306, 17.907], [7.735, 1.401, 23.575], [6.071, 3.041, 17.612], [4.234, 1.4, 23.57], [2.485, 4.169, 21.812], [9.484, 1.447, 21.618], [5.985, 7.945, 23.198], [9.484, 7.945, 23.198], [0.364, 10.437, 16.179], [8.735, 7.214, 15.819], [8.2, 5.19, 16.204], [9.2, 3.871, 14.72], [2.212, 3.547, 15.522], [6.591, 8.799, 14.217], [2.679, 0.174, 14.329], [6.719, 6.785, 14.519], [10.307, 2.324, 17.57], [0.584, 2.259, 14.979], [6.964, 3.397, 14.596], [8.705, 1.685, 15.667], [2.512, 0.277, 18.038], [10.194, 7.718, 12.327], [0.83, 9.746, 14.207], [6.047, 0.395, 17.817], [5.874, 5.612, 17.932], [6.521, 1.668, 15.825], [4.313, 0.319, 19.933], [5.647, 4.988, 14.55]]}, "structure_after_r2SCAN": {"cell_angstrom": [10.5, 10.5, 29.0], "elements": "Si Si Si Si O Si O O O O O O O O Si O Si O O O O Si Si O Si O Si Si O Si O Si O O Si O O Si Si O Si O O O Si O Si O O O O O O O O Si O O O Si O O O O O O Si O O O Si O O O O Hf Hf Hf O O Hf O Hf O Hf O O Hf O O Hf Hf O O Hf Hf O O Hf Hf O O O O Hf O O Hf O Hf O O Hf O O O O O O O Hf O O O O Hf Hf O O O O O Hf Hf O O O O O O O O Hf Hf O In O Ho In In O O O O O O O In In O O Ho O In", "tags": "10110101010010101001100110010000001010010001110011011111001011010101111012222222211112211112212111111122111221212121221211121121221112221212222211111111111111111111", "positions_angstrom": [[4.02, 10.515, 13.602], [0.029, 0.477, 6.363], [4.278, 1.232, 11.006], [1.393, 0.942, 9.962], [0.359, 4.674, 5.724], [9.302, 2.418, 11.068], [9.82, 3.483, 7.746], [8.339, 1.389, 11.835], [0.684, 6.24, 7.933], [7.379, 9.391, 12.305], [0.181, 1.954, 5.711], [3.672, 9.9, 8.015], [10.18, 7.525, 10.193], [10.15, 7.222, 5.734], [4.522, 3.923, 9.639], [7.643, 7.976, 5.812], [10.296, 6.193, 9.314], [6.54, 6.491, 7.611], [8.519, 3.264, 5.443], [4.962, 10.512, 10.177], [1.644, 8.367, 12.645], [5.299, 6.483, 8.622], [2.772, 0.63, 7.413], [4.413, 4.414, 12.804], [8.511, 10.278, 11.635], [7.267, 3.893, 7.665], [9.726, 9.904, 8.884], [3.257, 5.019, 11.923], [4.418, 3.445, 8.114], [9.18, 8.419, 6.239], [9.658, 9.838, 5.563], [4.358, 3.107, 6.544], [4.987, 6.878, 5.532], [2.139, 1.494, 8.642], [0.289, 4.752, 11.942], [1.559, 10.446, 6.571], [4.174, 9.004, 12.878], [0.732, 6.16, 6.303], [6.57, 6.749, 6.022], [5.228, 7.996, 9.229], [3.713, 6.039, 6.194], [9.44, 8.628, 7.858], [3.912, 6.239, 7.798], [4.945, 2.59, 10.453], [4.247, 9.269, 9.413], [3.425, 6.626, 11.887], [8.556, 4.02, 8.62], [9.779, 0.637, 7.807], [4.618, 1.129, 12.579], [9.902, 5.741, 12.848], [2.232, 6.563, 5.802], [0.168, 1.878, 10.42], [5.49, 5.254, 9.678], [9.987, 9.935, 12.24], [8.404, 3.19, 9.984], [10.191, 1.627, 15.829], [7.074, 5.351, 5.372], [8.817, 5.601, 8.943], [9.87, 3.414, 12.232], [9.993, 3.36, 6.134], [0.435, 5.072, 10.377], [2.631, 1.029, 11.021], [3.708, 4.437, 5.846], [0.71, 10.009, 9.598], [3.584, 1.677, 6.455], [1.787, 4.59, 12.61], [7.146, 3.866, 6.04], [3.178, 4.43, 10.404], [3.082, 8.749, 10.422], [8.579, 10.055, 10.004], [3.063, 8.186, 11.938], [5.812, 2.971, 5.81], [7.865, 2.99, 18.911], [0.682, 6.866, 23.163], [7.686, 6.866, 23.156], [4.185, 0.247, 21.686], [5.934, 2.911, 22.786], [7.685, 0.249, 21.687], [5.935, 4.382, 21.393], [9.437, 6.91, 21.2], [9.434, 2.911, 22.793], [7.568, 0.505, 19.558], [4.115, 9.671, 17.997], [0.463, 4.802, 15.761], [0.735, 9.718, 17.844], [5.936, 6.91, 21.2], [9.435, 4.382, 21.402], [4.156, 4.492, 17.71], [0.746, 0.487, 19.512], [4.182, 5.756, 19.505], [7.621, 9.6, 17.761], [7.685, 5.497, 21.683], [7.681, 4.059, 23.213], [0.768, 5.786, 19.553], [0.685, 5.499, 21.689], [7.51, 4.669, 17.734], [2.451, 3.193, 17.318], [7.701, 8.206, 19.217], [0.762, 4.477, 17.812], [2.453, 1.919, 19.046], [0.729, 3.053, 19.362], [4.252, 3.024, 19.134], [2.431, 1.662, 21.204], [2.434, 9.635, 21.402], [9.52, 1.791, 19.102], [0.635, 8.281, 19.284], [5.756, 8.54, 17.599], [0.683, 0.249, 21.689], [5.936, 1.659, 21.203], [5.845, 7.14, 19.11], [2.431, 6.913, 21.205], [4.037, 4.423, 15.562], [4.185, 5.498, 21.684], [7.615, 9.246, 15.72], [4.186, 6.864, 23.159], [5.195, 10.494, 14.74], [9.434, 9.633, 21.397], [4.186, 4.056, 23.212], [9.479, 8.157, 17.34], [5.936, 9.631, 21.396], [6.032, 1.874, 19.022], [9.344, 0.219, 17.852], [7.513, 5.734, 19.511], [0.684, 1.616, 23.164], [4.097, 8.312, 19.466], [9.464, 7.04, 19.102], [2.434, 2.911, 22.789], [9.99, 8.144, 14.251], [7.683, 9.308, 23.214], [0.682, 9.309, 23.214], [9.436, 5.353, 17.977], [2.452, 5.701, 17.626], [2.404, 7.115, 19.088], [2.433, 8.161, 22.79], [4.185, 9.306, 23.213], [0.685, 4.059, 23.216], [2.462, 8.504, 17.497], [7.685, 1.616, 23.163], [6.016, 3.206, 17.208], [4.184, 1.614, 23.158], [2.435, 4.384, 21.4], [9.434, 1.662, 21.206], [5.935, 8.159, 22.786], [9.434, 8.16, 22.786], [0.3, 10.608, 15.866], [8.646, 7.334, 15.538], [8.107, 5.322, 15.861], [9.14, 3.991, 14.459], [2.123, 3.759, 15.108], [6.421, 8.891, 14.033], [2.565, 0.279, 14.139], [6.653, 6.898, 14.244], [10.232, 2.534, 17.195], [0.523, 2.42, 14.65], [6.942, 3.506, 14.279], [8.646, 1.81, 15.331], [2.462, 0.477, 17.644], [10.132, 7.746, 12.216], [0.751, 9.829, 13.985], [6.026, 0.581, 17.44], [5.816, 5.792, 17.531], [6.49, 1.791, 15.49], [4.272, 0.521, 19.515], [5.65, 5.095, 14.31]]}, "notes_on_the_results": {"known_limit": "Where our DFT code holds a lanthanide's 4f shell in the core, it uses pslibrary's PAW files with an added f projector. That projector was set by agreement with VASP, so a repeat in VASP isn't wholly independent. "}, "run_times": ["melt and quench of 2 cells with the learned potential PET-MAD, 64 runs (164 atoms): 1,989 to 6,169 s each on 4 vCPUs (AMD EPYC, Intel Xeon).", "r²SCAN relaxation in our DFT code, 128 runs (164 atoms): 141 to 1,187 s each on 16 vCPUs (AMD EPYC, Intel Xeon).", "HSE06 single point in our DFT code, 4 runs (164 atoms): 423 to 1,317 s each on 16 vCPUs (AMD EPYC, Intel Xeon)."]}